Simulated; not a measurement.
{"formula": "Sc5Ir4Ag", "space_group": "P4/mmm", "property": "orbital make-up of the electronic states", "method": {"name": "r²SCAN, with Löwdin's projections of the states", "program": "our DFT code", "known_error": "In our tests on 61 crystals, our DFT code and VASP agreed within 0.05 eV on a centre and 1 point on a share nine times in ten, but another choice of orbitals often changes a share by 10 to 60% of itself, and typically moves a centre by 0.1 eV, or by 0.3 for an early metal's d and 0.7 for a metal's p."}, "notes": ["Our DFT code projects the states on free atoms' orbitals, made orthogonal by Löwdin's method, and our own script averages over energy, so counts and shares are approximate.", "A shell's centre is the mean energy of the middle 80% of its filled states, over all its element's atoms, and its marks are the means around their 10% and 90% points. Its count includes its share of the bonds, so a formally empty shell has one too.", "Energies are from the Fermi level, and states are counted down to −12 eV, or −17 for Sc 3d. A shell may have gaps between its marks, so its centre is a mean and needn't be a level. Weight in a distant band can pull a mark far out, and the centre too.", "Densities of states are of both spins, and are converged to about 5%, except beside narrow peaks and in dips. Those at the Fermi level are averaged over about 0.1 eV, so beside a steep edge they take in its tail.", "The rest of the states lies in shells that aren't named, such as most elements' outer s, or in no orbital, as between the atoms. Most metals' empty p shells aren't projected on, so their neighbours' counts and shares take in part of that weight.", "The d shell of Sc is wide enough to take in part of the neighbours' states, so its weight in the filled states and at the Fermi level can be too high.", "These states are calculated without spin–orbit coupling, which would split Ir 5d."], "values": {"filled_shells": {"Sc 3d": {"electrons_per_atom": 1.9, "centre_eV": -2.81, "lower_mark_eV": -5.0, "upper_mark_eV": -0.7}, "Ir 5d": {"electrons_per_atom": 8.1, "centre_eV": -3.11, "lower_mark_eV": -4.5, "upper_mark_eV": -1.8}, "Ag 4d": {"electrons_per_atom": 9.8, "centre_eV": -5.37, "lower_mark_eV": -5.9, "upper_mark_eV": -4.5}}, "states_at_the_fermi_level_per_eV_per_atom": 0.27, "mean_states_per_eV_per_atom_in_ranges_from_the_fermi_level": {"−1.5 to 0 eV": 0.38, "−0.3 to 0 eV": 0.32, "0 to 0.3 eV": 0.24, "0 to 1.5 eV": 0.7}, "shares_at_the_fermi_level_percent": {"Sc 3d": 40, "Ir 5d": 21, "Ag 4d": 2, "the rest": 37}, "states_at_the_fermi_level_per_eV_per_atom_of_its_element": {"Sc 3d": 0.22, "Ir 5d": 0.14, "Ag 4d": 0.041}}, "structure": {"cell": {"a": 3.179, "c": 17.065}, "sites": [["Sc", "1a", 0, 0, 0], ["Sc", "2g", 0, 0, 0.1916], ["Sc", "2g", 0, 0, 0.3843], ["Ir", "2h", 0.5, 0.5, 0.0963], ["Ir", "2h", 0.5, 0.5, 0.2906], ["Ag", "1d", 0.5, 0.5, 0.5]], "relaxed_in": "r²SCAN", "starting_structure": "a calculated one from the Open Quantum Materials Database"}, "ground_state": {"method": "r²SCAN", "program": "our DFT code", "energy_above_hull_meV_per_atom": 0, "magnetic_order": "none"}, "notes_on_the_results": {"notes": ["Within 1.5 eV of the Fermi level the density of states, per eV and atom and averaged over about 0.1 eV, is highest (1.04) at the upper end of that range. Within 1.5 eV of the Fermi level it is lowest (0.24) at +0.20 eV."]}, "run_times": {"this_property": ["Our DFT code, r²SCAN single point with density of states (10 atoms, 363 k-points, 1,764-point k-mesh for the density of states): 19 s on 16 vCPUs (AMD EPYC)."]}}